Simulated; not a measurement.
{"formula": "Ce6Mg23P", "space_group": "Fm-3m", "property": "magnetic ground state among collinear orders", "method": {"name": "r²SCAN", "program": "dft", "known_error": "On compounds of Ce, Yb and the actinides in our tests, it told rightly whether a magnet has a net moment or is an antiferromagnet in 29 of 41, and gave moments to 30 of 43 that have no magnetic order. Its competing phases and elements may have used any of our builds. Put on one zero, their energies agreed within 0.13 meV per atom in nine of ten, but about one magnetic run in fifty ended in another state."}, "notes": ["The moments are spins alone, and a site's is that within a sphere whose radius is about 0.4 of its atom's shortest bond.", "The polarisation is averaged over about 0.1 eV.", "r²SCAN leaves the 4f electron of trivalent Ce at the Fermi level, which can make an insulator a metal. A partly filled 4f shell has several states in r²SCAN, and a calculation can end in one that is up to 0.1 eV per atom above the lowest.", "r²SCAN can give a metal moments that are too large, or that the real one lacks, and can choose the wrong order.", "The moment on Ce is the spin alone, without the orbital moment, which opposes the spin and is usually larger."], "caution": "Some of these results are doubtful; see the notes after them.", "values": {"magnetic_order": "ferromagnetic", "kind_of_order_is_decided_in_this_method": false, "net_moment_μB_per_formula_unit": 8.11, "magnetisation_T": 0.12, "site_moments_μB": {"Ce": 1.06, "P": -0.04}, "spin_polarisation_at_fermi_level_percent": 3, "list_of_orders": [{"order": "parallel spins", "energy_meV_per_magnetic_atom": 0}, {"order": "spins opposed in 2/3 of the Ce–Ce pairs at 4.11 Å, none at 5.82 Å and 2/3 at 6.17 Å", "energy_meV_per_magnetic_atom": 3.1}, {"order": "spins opposed in 2/3 of the Ce–Ce pairs at 4.11 Å, none at 5.82 Å and none at 6.17 Å", "energy_meV_per_magnetic_atom": 4.5}, {"order": "spins opposed in 2/3 of the Ce–Ce pairs at 4.11 Å, 1/3 at 5.82 Å and 2/3 at 6.17 Å", "energy_meV_per_magnetic_atom": 5.9}]}, "structure": {"cell": {"a": 14.541}, "sites": [["Ce", "24e", 0.3, 0, 0], ["Mg", "4a", 0, 0, 0], ["Mg", "24d", 0, 0.25, 0.25], ["Mg", "32f", 0.1216, 0.1216, 0.1216], ["Mg", "32f", 0.328, 0.328, 0.328], ["P", "4b", 0.5, 0.5, 0.5]], "relaxed_in": "r²SCAN", "starting_structure": "a measured one from the Crystallography Open Database"}, "ground_state": {"method": "r²SCAN", "program": "dft", "energy_above_hull_meV_per_atom": 0}, "notes_on_the_results": {"notes": ["By their coarse meshes of k-points, the list's energies can be several meV off.", "The magnetic order is undecided, since the lowest states are too close to rank with confidence. One of them has a net moment of 2.9 μB per formula unit, and the values are for another.", "This is the lowest state found from 12 collinear starts. The list's distances and energies, per Ce, are from rougher runs with fewer k-points, on the structure relaxed from parallel spins. With the full k-points, and relaxed only where that promised a gain, the best other state lies 2.0 meV per Ce higher. The list leaves out further states, from +6.7 up."]}}